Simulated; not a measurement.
{"formula": "IrO(Se2O5)(SeO3)", "space_group": "Cc", "property": "orbital make-up of the electronic states", "method": {"name": "r²SCAN+rVV10, with Löwdin's projections of the states", "program": "our DFT code", "known_error": "In our tests on 61 crystals, our DFT code and VASP agreed within 0.05 eV on a centre and 1 point on a share nine times in ten, but another choice of orbitals often changes a share by 10 to 60% of itself, and typically moves a centre by 0.1 eV, or by 0.3 for an early metal's d and 0.7 for a metal's p."}, "notes": ["Our DFT code projects the states on free atoms' orbitals, made orthogonal by Löwdin's method, and our own script averages over energy, so counts and shares are approximate.", "A shell's centre is the mean energy of the middle 80% of its filled states, over all its element's atoms, and its marks are the means around their 10% and 90% points. Its count includes its share of the bonds, so a formally empty shell has one too.", "What a shell has below the lowest energy that is counted, as in the 2s bands of N, O and F, is left out, so its count can be short.", "Energies are from the valence-band top, and states are counted down to −12 eV. A shell may have gaps between its marks, so its centre is a mean and needn't be a level. Weight in a distant band can pull a mark far out, and the centre too.", "The shares of the highest filled and the lowest empty state are means over any states that are degenerate with them. Those within 0.3 eV can differ, since a flatter band nearby can outweigh that state.", "The rest of the states lies in shells that aren't named, such as most elements' outer s, or in no orbital, as between the atoms. Most metals' empty p shells aren't projected on, so their neighbours' counts and shares take in part of that weight.", "These states are calculated without spin–orbit coupling, which would split Ir 5d and Se 4p, and could mix or swap the make-up of the band edges.", "The remaining notes are on the crystal's structure and ground state.", "Without a U, the gap in r²SCAN+rVV10 of a compound with moments on an open d shell can be several times too narrow.", "With spin–orbit coupling a gap in r²SCAN+rVV10 is usually too narrow, so it needn't be nearer the real one than the gap without.", "The magnetic orders were compared without spin–orbit coupling, which is strong on Ir, and can change which is lowest.", "r²SCAN+rVV10 can choose the wrong magnetic order, or give one to a crystal that really has none."], "values": {"filled_shells": {"Ir 5d": {"electrons_per_atom": 6.2, "centre_eV": -4.57, "lower_mark_eV": -7.5, "upper_mark_eV": -0.3}, "Se 4p": {"electrons_per_atom": 2.1, "centre_eV": -5.37, "lower_mark_eV": -7.9, "upper_mark_eV": -1.9}, "O 2p": {"electrons_per_atom": 4.7, "centre_eV": -3.48, "lower_mark_eV": -7.1, "upper_mark_eV": -1.1}}, "shares_within_0.3_eV_of_the_valence_band_top_percent": {"O 2p": 55, "Ir 5d": 37, "Se 4p": 4, "the rest": 4}, "shares_within_0.3_eV_of_the_conduction_band_bottom_percent": {"O 2p": 55, "Ir 5d": 34, "Se 4p": 6, "the rest": 5}, "shares_of_the_highest_filled_state_percent": {"O 2p": 58, "Ir 5d": 36, "Se 4p": 3, "the rest": 4}, "shares_of_the_lowest_empty_state_percent": {"O 2p": 55, "Ir 5d": 34, "Se 4p": 6, "the rest": 5}, "other_spins_edge_below_the_valence_band_top_eV": 0.03, "other_spins_edge_above_the_conduction_band_bottom_eV": 0.51, "top_and_bottom_have_opposite_spins": false}, "structure": {"cell": {"a": 13.622, "b": 6.416, "c": 9.042, "beta": 115.46}, "sites": [["Ir", "4a", 0, 0.2416, 0], ["Se", "4a", 0.1087, 0.1571, 0.3972], ["Se", "4a", 0.2632, 0.4385, 0.8318], ["Se", "4a", 0.3858, 0.0983, 0.1251], ["O", "4a", 0.0378, 0.0549, 0.4987], ["O", "4a", 0.1353, 0.3282, 0.0921], ["O", "4a", 0.1847, 0.0262, 0.8783], ["O", "4a", 0.2873, 0.2914, 0.7071], ["O", "4a", 0.3465, 0.3467, 0.0422], ["O", "4a", 0.3459, 0.3366, 0.3687], ["O", "4a", 0.4425, 0.0277, 0.9946], ["O", "4a", 0.4907, 0.3094, 0.7025], ["O", "4a", 0.5022, 0.1919, 0.2829]], "relaxed_in": "r²SCAN+rVV10", "starting_structure": "a calculated one from the Alexandria database"}, "ground_state": {"method": "r²SCAN+rVV10", "program": "our DFT code", "energy_above_hull_meV_per_atom": 110, "magnetic_order": "ferromagnetic"}, "run_times": {"this_property": ["Our DFT code, r²SCAN+rVV10 single point with density of states (26 atoms, 100 k-points, 700-point k-mesh for the density of states, spin-polarised): 5.5 min on 16 vCPUs (AMD EPYC)."]}}